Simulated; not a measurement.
{"molecule": "Al(NCO)", "what": "The cross section and rate for the ionisation of (isocyanato)aluminium by electrons, with its polarisability, in the gas", "formula": "CAlNO", "ligands": {"NCO": "isocyanato"}, "about": "Each species is calculated as one molecule in vacuum, in its lowest form found. Molecules are chosen to fill series, and some have never been made.", "series": ["The ions of M(NCO), in the gas", "The ions of AlX, in the gas", "The ions of AlHₙ(NCO), in the gas", "The ions of AlMeₙ(NCO), in the gas", "The ions of AlClₙ(NCO), in the gas", "The ions of Al(NCO)ₙ, in the gas"], "method": {"structure": "The lowest form found of the neutral, a singlet, from starts that the learned potential OrbMol-v2 proposed. It was relaxed in ωB97X-D3(BJ), in PySCF.", "cross_section": "The binary-encounter-Bethe (BEB) model of Kim and Rudd (Phys. Rev. A 50, 3954), a formula with no fitted constant, on the binding and kinetic energies of Hartree–Fock orbitals from PySCF 2.15.1. Those are in def2-TZVP. The level with the largest share (96%) of the orbital that ωB97X-D3(BJ)'s ion lacks is moved to ωB97M-V's vertical ionisation energy, as is any that lies above that, and the others keep Hartree–Fock's energies, which are often too deep. The rates depend strongly on those levels, so they're rougher than the peak. It's the total over all the ions that a collision gives, but leaves out excitation followed by autoionisation. Orbitals of like energies are listed together. Atoms beyond Ne have that basis uncontracted, and SBKJC core potentials, after Huo and Kim (Chem. Phys. Lett. 319, 576). Ionisation from those cores is left out.", "on_G₀W₀'s_levels": "The same sum, on ωB97X-D3(BJ)'s orbitals in that basis, with their binding energies from PySCF's G₀W₀ (density-fitted, by analytic continuation), and with no level moved. Each estimates a band of the photoelectron spectrum, without spin–orbit coupling, though beyond about 20 eV a real band often breaks up into satellites. Levels that DFT puts deeper than 40 eV only keep DFT's energies, and are marked so. A level's make-up is Löwdin's, in the free atoms' orbitals.", "dipole_and_polarisability": "ωB97M-V without its VV10 term, in PySCF, with all electrons in x2c-TZVPPall and diffuse functions. The polarisability is the electronic part alone, from the dipole in small static fields."}, "checks_against_measurements": ["On 13 measured peak cross sections of main-group molecules (etchants, CO2 and halides of Si, Ga, Ge and Sn), BEB on Hartree–Fock's levels is off by a mean of 1.54 Å² (20.6%), and it misses the limits that were set beforehand (20% in values, 50% in their differences, and 85% of those with the right sign). Its mean signed error is -9.8%, and its largest is 3.71 Å². Its differences between related molecules are 38% off, and 10 of the 11 that are clearly not zero have the right sign. On those 13, BEB on G₀W₀'s levels is off by 22.7%, and misses the limits too. On 7 more (alcohols, oxides of nitrogen and C2H2), which are too few to judge, the two are off by 12.5% and 20.6%, or 16.1% and 19.5% with a rough value for SiMe4.", "The rates, and the cross sections away from the peak, aren't checked.", "On 240 measured photoelectron bands up to 20 eV, of 50 small closed-shell molecules with no metal (matched in order), G₀W₀ is off by a mean of 0.24 eV (1.6%) and at most 1.0 eV, which passes the limit of 3% that was set beforehand. On 58 measured first bands of closed shells, many with heavy atoms, G₀W₀ is off by a mean of 0.15 eV (1.3%) and at most 0.5 eV, which passes the limit of 3% that was set beforehand. Radicals' aren't checked.", "On 16 measured polarisabilities (of hydrides, halides, three metallocenes and OsO4), ωB97M-V is off by a mean of 0.31 Å³ (3.6%), which passes the limit of 6% that was set beforehand, as do its trends. It had no case like this one, so this counts as unchecked."], "vertical_ionisation_energy_eV": {"ωB97M-V": 9.41, "PBE0-D3(BJ)": 9.25, "r²SCAN-D4": 9.05, "B2GP-PLYP-D3(BJ)": 9.23, "CCSD(T)": 9.35}, "Hartree–Fock_orbitals_[binding_eV,kinetic_eV,electrons]": [[9.0, 10.4, 2, "moved to the ionisation energy"], [12.1, 48.2, 4], [17.4, 46.5, 4], [19.2, 60.0, 2], [20.6, 56.8, 2], [33.5, 59.2, 2], [39.7, 75.1, 2], [310.1, 435.9, 2], [423.5, 601.8, 2], [560.6, 794.4, 2]], "BEB_cross_section_Å²": {"10 eV": 0.153, "12 eV": 0.677, "15 eV": 1.71, "20 eV": 3.15, "30 eV": 5.28, "50 eV": 6.87, "70 eV": 7.19, "100 eV": 6.97, "200 eV": 5.56, "500 eV": 3.3, "1000 eV": 2.01}, "its_peak": {"eV": 72, "Å²": 7.19}, "BEB_rate_coefficient_for_Maxwellian_electrons_m³_per_s": {"kT = 2 eV": {"value": 3.3e-16, "with_the_methods'_highest_and_lowest_ionisation_energies": [3.3e-16, 4.1e-16]}, "kT = 3 eV": {"value": 2.2e-15, "with_the_methods'_highest_and_lowest_ionisation_energies": [2.2e-15, 2.6e-15]}, "kT = 5 eV": {"value": 1.2e-14, "with_the_methods'_highest_and_lowest_ionisation_energies": [1.2e-14, 1.4e-14]}, "kT = 10 eV": {"value": 5.6e-14, "with_the_methods'_highest_and_lowest_ionisation_energies": [5.6e-14, 5.9e-14]}}, "on_G₀W₀'s_levels": {"G₀W₀_levels_[binding_eV,kinetic_eV,electrons,make-up]": [[9.4, 12.4, 2, "75% Al 3s"], [11.3, 51.1, 4, "57% N 2p, 37% O 2p"], [15.8, 46.0, 4, "42% O 2p, 38% C 2p"], [17.0, 65.2, 2, "57% O 2p"], [18.2, 52.0, 2, "46% N 2p"], [28.6, 60.8, 2, "45% N 2s, 27% C 2p"], [33.8, 76.3, 2, "55% O 2s"], [283.2, 435.2, 2, "99% C 1s", "DFT's"], [392.2, 601.2, 2, "100% N 1s", "DFT's"], [524.0, 793.7, 2, "100% O 1s", "DFT's"]], "BEB_cross_section_Å²": {"10 eV": 0.148, "12 eV": 0.74, "15 eV": 1.81, "20 eV": 3.52, "30 eV": 5.84, "50 eV": 7.62, "70 eV": 7.95, "100 eV": 7.7, "200 eV": 6.12, "500 eV": 3.62, "1000 eV": 2.2}, "its_peak": {"eV": 72, "Å²": 7.95}, "BEB_rate_coefficient_for_Maxwellian_electrons_m³_per_s": {"kT = 2 eV": 3.5e-16, "kT = 3 eV": 2.4e-15, "kT = 5 eV": 1.4e-14, "kT = 10 eV": 6.2e-14}, "agreement": "Its first level, at 9.39 eV, is within 1% of ωB97M-V's vertical ionisation energy. Its peak is 11% above that on Hartree–Fock's levels, and its rate at kT = 3 eV is 8% above theirs."}, "in_ωB97M-V": {"dipole_moment_D": 2.18, "mean_polarisability_Å³": 8.97}, "atoms_in_ωB97X-D3(BJ)_Å": "Al 0.000 0.000 0.000; O -0.910 0.568 -4.037; C -0.655 0.409 -2.909; N -0.392 0.247 -1.747", "run_times": ["ωB97X-D3(BJ) relaxations of a neutral species, with its vibrations, and its single points in four functionals and with spin–orbit coupling, and its ions at that structure, its Hartree–Fock orbitals and its dipole in small fields, in PySCF (4 atoms): 139 s on 4 vCPUs (AMD EPYC).", "ωB97X-D3(BJ) single points of a neutral and its cation, with the neutral's Hartree–Fock orbitals and G0W0 levels, in PySCF (4 atoms): 21 s on 4 vCPUs (Intel Xeon)."]}